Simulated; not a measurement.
{"formula": "Ru4Si3", "space_group": "Pnma", "property": "thermal expansion", "method": {"name": "the quasi-harmonic approximation to first order (Grüneisen's relation), by finite displacements in r²SCAN", "program": "The DFT code for the forces and stresses, with our own scripts for the phonons and their sums", "known_error": "In our test of r²SCAN on 24 metals, mostly elements, which left out unsettled results, the mean coefficient near 300 K was typically 10% from the measured one, and nine in ten were within 27%."}, "notes": ["Wavevectors q are in the reciprocal axes of the conventional cell."], "values": {"mean_linear_expansion_at_300_K_1e-6_per_K": null}, "structure": {"cell": {"a": 5.177, "b": 4.008, "c": 17.13}, "sites": [["Ru", "4c", 0.0094, 0.25, 0.1067], ["Ru", "4c", 0.1733, 0.25, 0.5294], ["Ru", "4c", 0.3414, 0.25, 0.8361], ["Ru", "4c", 0.346, 0.25, 0.2358], ["Si", "4c", 0.0043, 0.25, 0.3965], ["Si", "4c", 0.1506, 0.25, 0.9664], ["Si", "4c", 0.377, 0.25, 0.69]], "relaxed_in": "r²SCAN", "starting_structure": "a calculated one from the Materials Project"}, "ground_state": {"method": "r²SCAN", "program": "dft", "energy_above_hull_meV_per_atom": 11, "magnetic_order": "none"}, "notes_on_the_results": {"notes": ["The expansion isn't settled, since its modes vary too much over the zone: a set of wavevectors and a finer one give mean linear coefficients of 8.1 and 6.2 × 10⁻⁶/K, and differ by up to 9.4 along an axis. The numbers that follow may be far off, and aren't counted as results. The phonons are frozen waves at 2 special wavevectors, in supercells of up to 56 atoms, with the crystal pulled and pushed by up to 0.8%. As a check, a set that samples the zone more coarsely (one special wavevector, in a supercell of 56 atoms) gives a mean coefficient of 8.1 × 10⁻⁶/K and a mean Grüneisen parameter of 1.96, both at 300 K. Along an axis the two sets' coefficients differ by up to 9.4 × 10⁻⁶/K. Both sets were chosen by the learned potentials PET-OMAD and PET-MAD, which give 12.4 and 9.7 × 10⁻⁶/K for the mean coefficient at 300 K, on structures that the potentials relaxed and DFT didn't.", "At 300 K the mean linear coefficient is 6.2 × 10⁻⁶/K: 0.9 along a, 19.8 along b and −2.2 along c. The mean coefficient is 5.4 at 200 K, 6.5 at 400 K, 6.7 at 500 K and 6.9 at 700 K. By 1000 K its length along an axis has changed by over 1.7%, beyond which this first-order theory isn't trusted. At face value, and if the crystal stays solid, it gives 7.1 at 1000 K, 7.2 at 1300 K and an average of 6.8 from 300 to 1000 K, which isn't counted as a result. The modes and the stiffness are kept as at 0 K, so above 300 K a real crystal's coefficient usually rises further than these do. At 100 K these wavevectors give 3.1, which may be far off, since they stand poorly for the lowest modes.", "At 300 K the coefficient is the mean Grüneisen parameter, 1.48, times the heat capacity, 2.94 J/(K cm³), over three times the bulk modulus, 235.4 GPa by Reuss's bound, all at the volume that zero-point motion gives at 0 K. The first two multiply to the thermal pressure coefficient, by which the pressure rises at fixed volume: 4.35 MPa/K. The full quasi-harmonic approximation, which lets the crystal soften as it swells and here, as a simplification, takes each frequency as a straight line in the strain, gives 6.4 × 10⁻⁶/K, which is no surer.", "The lowest third of the modes, at 127 cm⁻¹ on average and with 83% of their kinetic energy on Ru, have a Grüneisen parameter of 1.30, and add 1.9 × 10⁻⁶/K to the mean coefficient. For the middle third (219 cm⁻¹, 68% on Ru) those are 1.62 and 2.3, and for the highest (345 cm⁻¹, 79% on Si) 1.53 and 1.9. In the coarser set of wavevectors the parameters differ from these by up to 1.27, and the frequencies by up to 5%. The electrons add 0.1 × 10⁻⁶/K to the mean coefficient. Modes with a negative Grüneisen parameter cancel 3% of what the rest adds. In the coarser set that share is 0%.", "If the cell were held, the thermal pressure would grow by 4.35 along a, 8.58 along b and 3.82 along c, in MPa/K. The compliances that turn that into strain, at the volume of 0 K, are S₁₁ = 4.88, S₂₂ = 4.17, S₃₃ = 5.18, S₁₂ = −1.89, S₁₃ = −1.08 and S₂₃ = −2.02 per TPa.", "Zero-point motion changes the static crystal's volume by +0.35%, and warming to 300 K by a further +0.34%, which makes 12.78 Å³ per atom. That takes the bulk modulus from the static crystal's 238.7 GPa to 232.8. The heat capacity at 300 K is 22.6 J/(K·mol of atoms) at constant volume, and 22.7 at constant pressure. Of each, 0.3 is the electrons'.", "The calculated modes' frequencies follow, in cm⁻¹ at the volume of 0 K, with each one's Grüneisen parameter under an even pressure in brackets. At q = (0, 0, 1/2), which stands for 50.0% of the zone: 2 × 37 (1.68), 2 × 37 (1.73), 2 × 53 (2.56), 2 × 100 (1.90), 2 × 104 (1.76), 2 × 122 (0.22), 2 × 128 (0.61), 2 × 130 (0.76), 2 × 145 (2.74), 2 × 154 (1.21), 2 × 169 (2.73), 2 × 169 (1.82), 2 × 176 (1.98), 2 × 185 (1.85), 2 × 186 (1.04), 2 × 191 (1.85), 2 × 191 (2.16), 2 × 197 (1.31), 2 × 207 (0.98), 2 × 208 (1.28), 2 × 210 (1.62), 2 × 211 (1.53), 2 × 227 (1.09), 2 × 232 (1.60), 2 × 246 (1.08), 2 × 251 (2.34), 2 × 258 (1.70), 2 × 276 (2.00), 2 × 278 (1.65), 2 × 293 (1.57), 2 × 314 (1.04), 2 × 322 (1.38), 2 × 335 (1.96), 2 × 335 (1.66), 2 × 349 (1.46), 2 × 351 (2.25), 2 × 355 (0.94), 2 × 362 (1.44), 2 × 370 (1.08), 2 × 372 (0.94), 2 × 378 (1.73), 2 × 397 (1.80). At q = (0, 1/2, 1/2), which stands for 50.0% of the zone: 2 × 79 (−0.62), 2 × 83 (−2.96), 2 × 95 (0.21), 2 × 112 (1.52), 2 × 119 (1.89), 2 × 131 (0.86), 2 × 135 (2.12), 2 × 141 (1.38), 2 × 146 (1.19), 2 × 155 (1.40), 2 × 159 (1.33), 2 × 165 (1.66), 2 × 169 (1.59), 2 × 177 (1.95), 2 × 178 (1.37), 2 × 185 (1.57), 2 × 188 (1.70), 2 × 198 (1.78), 2 × 198 (1.53), 2 × 203 (1.01), 2 × 205 (1.82), 2 × 217 (1.45), 2 × 224 (1.54), 2 × 226 (1.79), 2 × 237 (1.56), 2 × 246 (2.11), 2 × 270 (2.00), 2 × 273 (2.08), 2 × 277 (1.77), 2 × 278 (1.83), 2 × 321 (1.53), 2 × 324 (1.60), 2 × 335 (1.49), 2 × 337 (1.25), 2 × 345 (1.60), 2 × 349 (1.99), 2 × 366 (1.75), 2 × 372 (1.45), 2 × 374 (1.60), 2 × 384 (1.62), 2 × 395 (1.31), 2 × 398 (1.19).", "In DFT the crystal has no imaginary mode at the wavevectors that were calculated for these numbers, near the volume that zero-point motion gives it. The electrons are smeared by 0.25 eV, which can hide an instability that comes from states near the Fermi level. The crystal is stable throughout the zone in the learned potentials PET-OMAD, PET-MAD and PET-OMat, on structures that the potentials relaxed and DFT didn't. In a metal the axes are much less sure than their mean. Left out are defects, melting and other changes of phase, and any anharmonicity beyond the modes' shift with strain.", "A separate calculation of its harmonic spectrum, by frozen waves, found no imaginary mode at its own wavevectors."]}, "run_times": {"this_property": ["The learned potential PET-OMAD, relaxation, and quasi-harmonic phonons in supercells (28-atom unit cell): 7.5 min on 4 vCPUs (AMD EPYC).", "The learned potential PET-MAD, relaxation, and quasi-harmonic phonons in supercells (28-atom unit cell): 13 min on 4 vCPUs (AMD EPYC).", "The learned potential PET-OMat, relaxation, and quasi-harmonic phonons in supercells (28-atom unit cell): 7.7 min on 4 vCPUs (AMD EPYC).", "r²SCAN single point, 17 runs (28 atoms, 120 k-points): 31 s to 2.2 min each on 4 vCPUs, summing to 17 min.", "r²SCAN single point, 261 runs: from 15 s (28 atoms, 120 k-points) to 4.0 min (56 atoms, 40 k-points) on 16 vCPUs, summing to 6.0 h.", "Together these used 99 vCPU-hours."]}}